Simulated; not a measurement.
{"formula": "FeSnIrO6", "space_group": "P-31c", "property": "orbital make-up of the electronic states", "method": {"name": "r²SCAN+U (U = 2.5 eV on Fe), with Löwdin's projections of the states", "program": "our DFT code", "known_error": "In our tests on eleven compounds of Cr to Ni, VASP's U, which acts on other orbitals than our DFT code's, gave the d states 1 to 9 points more of the valence edge, in one made the lowest empty state another band's, and moved the d states' centre up by up to 0.4 eV and the anion's p down by up to 0.6 in the five where those were compared, while another choice of orbitals often changes a share by 10 to 60% of itself."}, "notes": ["Our DFT code projects the states on free atoms' orbitals, made orthogonal by Löwdin's method, and our own script averages over energy, so counts and shares are approximate.", "A shell's centre is the mean energy of the middle 80% of its filled states, over all its element's atoms, and its marks are the means around their 10% and 90% points. Its count includes its share of the bonds, so a formally empty shell has one too.", "What a shell has below the lowest energy that is counted, as in the 2s bands of N, O and F, is left out, so its count can be short.", "Energies are from the Fermi level, and states are counted down to −12 eV, or −17 for Sn 5s. A shell may have gaps between its marks, so its centre is a mean and needn't be a level. Weight in a distant band can pull a mark far out, and the centre too.", "The U lowers the filled states of the shell that it acts on and raises the empty ones, so these figures depend on its size.", "Densities of states are of both spins, and are converged to about 5%, except beside narrow peaks and in dips. Those at the Fermi level are averaged over about 0.1 eV, so beside a steep edge they take in its tail.", "The rest of the states lies in shells that aren't named, such as most elements' outer s, or in no orbital, as between the atoms. Most metals' empty p shells aren't projected on, so their neighbours' counts and shares take in part of that weight.", "These states are calculated without spin–orbit coupling, which would split Ir 5d and Sn 5p.", "The remaining notes are on the crystal's structure and ground state.", "The magnetic orders were compared without spin–orbit coupling, which is strong on Ir, and can change which is lowest.", "r²SCAN+U can choose the wrong magnetic order, or give one to a crystal that really has none."], "caution": "The crystal's structure or ground state is in some doubt; see the notes after the results.", "values": {"filled_shells": {"Fe 3d": {"electrons_per_atom": 5.6, "centre_eV": -6.96, "lower_mark_eV": -8.3, "upper_mark_eV": -3.1}, "Sn 5s": {"electrons_per_atom": 0.6, "centre_eV": -7.23, "lower_mark_eV": -8.7, "upper_mark_eV": -2.4}, "Sn 5p": {"electrons_per_atom": 0.8, "centre_eV": -5.47, "lower_mark_eV": -7.6, "upper_mark_eV": -2.8}, "Ir 5d": {"electrons_per_atom": 6.4, "centre_eV": -4.38, "lower_mark_eV": -7.6, "upper_mark_eV": -0.5}, "O 2p": {"electrons_per_atom": 5.0, "centre_eV": -3.98, "lower_mark_eV": -7.3, "upper_mark_eV": -1.5}}, "states_at_the_fermi_level_per_eV_per_atom": 0.25, "mean_states_per_eV_per_atom_in_ranges_from_the_fermi_level": {"−1.5 to 0 eV": 0.36, "−0.3 to 0 eV": 0.24, "0 to 0.3 eV": 0.38, "0 to 1.5 eV": 0.32}, "shares_at_the_fermi_level_percent": {"Ir 5d": 53, "O 2p": 41, "Sn 5s": 2, "Sn 5p": 1, "Fe 3d": 1, "the rest": 3}, "states_at_the_fermi_level_per_eV_per_atom_of_its_element": {"Fe 3d": 0.02, "Sn 5s": 0.04, "Sn 5p": 0.021, "Ir 5d": 1.2, "O 2p": 0.15}}, "structure": {"cell": {"a": 5.165, "c": 8.601}, "sites": [["Fe", "2b", 0, 0, 0], ["Sn", "2c", "1/3", "2/3", 0.25], ["Ir", "2d", "2/3", "1/3", 0.25], ["O", "12i", 0.0148, 0.3459, 0.6266]], "relaxed_in": "r²SCAN+U (U = 2.5 eV on Fe)", "starting_structure": "a calculated one from the Alexandria database"}, "ground_state": {"method": "r²SCAN+U", "program": "our DFT code", "energy_above_hull_meV_per_atom": 151, "magnetic_order": "ferrimagnetic"}, "notes_on_the_results": {"notes": ["Within 1.5 eV of the Fermi level the density of states, per eV and atom and averaged over about 0.1 eV, is highest (1.21) at +1.45 eV. Unaveraged, it is under 0.002, as in a gap or a very light band, from about +0.73 to +1.18 eV.", "The remaining notes are on the crystal's structure and ground state.", "The Ir ions lie on a symmetry axis and, by a rough count from the net moment, may have their d level partly filled, and no run started from a Jahn–Teller distortion that alternates from ion to ion. So r²SCAN+U could have missed a gap that needs such a distortion, or an order of the orbitals or charges.", "The electrons with a U may settle in several states, and this is the lowest that a search found in this cell.", "The crystal comes out as a metal with its U, which suits insulators: a U favours moments, and an order of charges or orbitals that would open a gap can be missed.", "Spin–orbit coupling takes the ground state's density of states at the Fermi level from 0.25 to 0.15 per eV per atom."]}, "run_times": {"this_property": ["Our DFT code, r²SCAN+U single point with density of states (18 atoms, 256 k-points, 1,800-point k-mesh for the density of states, spin-polarised): 55 s on 16 vCPUs (AMD EPYC)."]}}